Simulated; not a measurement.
{"material": "P6/mmm CoSn(10-10) on Pmmn Cu₃Sn(001)", "family": "joints between two conductors", "design": {"substrate": "Cu3Sn", "film": "CoSn", "fit": 1}, "method": "One abrupt interface between two stoichiometric slabs in vacuum, at 0 K, with the film strained to the substrate. Indices are on the axes of each space group's standard setting. Each crystal was relaxed beforehand in r²SCAN+rVV10 in VASP. The learned potential PET-MAD ranked its faces and endings, and with D3 chose the arrangement, and but for magnetic metals and some other magnets set the film's thinning and inner displacements and each slab's far face, which DFT holds as they are. r²SCAN+rVV10 in our DFT code (PAW, 480 eV, dipole correction) relaxed up to 6 Å on each side of the interface, and the same atoms of each slab alone, for up to three pairs of endings. The values are those of the pair with the highest work of separation less the cost of its two cuts, which is the potential's less what the bare slabs gain in DFT.", "check_against_measurements": {"summary": "The works were compared with published values for 30 pairs. The 6 pairs of solid elements, whose values rest on estimated surface energies, were 0.27 J/m² off (root mean square), but the 24 of a metal on a carbide, nitride or boride, mostly measured as liquid drops and then raised by 28% (the median by which the solid metals' calculated surface energies exceed their liquids' measured surface tensions), were 1.3 J/m² too high on average, and their differences hardly beat predicting none (1.15 against 1.26 J/m²). The work functions of 41 faces, nearly all of elements, were 0.31 eV off, and 0.11 eV too low on average. Works between other compounds, and the distance, are unchecked. About a fifth of the library was added after this comparison: most of its magnets, ordered alloys and semimetals, every crystal of over 24 atoms, and those with Pr, Nd or a noble gas.", "properties": {"work of separation": {"bar": "missed, with an error in a change of 1.18 J/m², against a bar of 0.45 and 1.44 for predicting no change", "least_change_taken_as_resolved": "1.45 J/m²"}, "contact potential": {"bar": "missed, with an error in a change of 0.41 eV, against a bar of 0.30 and 0.82 for predicting no change", "least_change_taken_as_resolved": "0.45 eV"}}}, "warnings": ["CoSn is taken to have no magnetic order, and so has no spin here, whether or not r²SCAN would give it a moment.", "Nothing tests how far the two crystals would react in time, or whether this interface could be grown. Other faces, endings or oxygen contents can give very different values."], "substrate": {"formula": "Cu3Sn", "space_group": "Pmmn", "lattice_lengths_A": [4.282, 5.459, 4.757], "face": "(001)", "cells_in_the_ending": 1, "outer_planes_before_relaxing": "CuSn, Cu₂ at 0.9 Å, Cu₂ at 2.4 Å", "on_the_relaxed_bare_face": "each element's outermost atom lies at a depth of 0.0 Å for Sn and 0.5 Å for Cu", "bare_work_function_eV": 4.64}, "film": {"formula": "CoSn", "space_group": "P6/mmm", "lattice_lengths_A": [5.231, 5.231, 4.174], "face": "(10-10)", "cells_in_the_ending": 1, "outer_planes_before_relaxing": "CoSn, Sn at 1.5 Å, Co₂ at 2.3 Å", "on_the_relaxed_bare_face": "each element's outermost atom lies at a depth of 0.0 Å for Sn and 0.0 Å for Co", "note": "The lattice lengths are the unstrained crystal's, and the bare levels the strained film's.", "bare_work_function_eV": 4.34}, "fit": "1 cell of CoSn(10-10) on 1 of Cu₃Sn(001), with [0001] along [100], in 23.4 Å² and 42 atoms; the film is strained by +4.4% and +2.6% in the plane and −2.1% along its normal", "values": {"work_of_separation_J_per_m2": 2.85, "shortest_distance_across_A": 2.57, "contact_potential_eV": -0.29}, "standard_errors": {}, "definitions": {"work_of_separation_J_per_m2": "The energy to part the interface into two relaxed slabs, with the film still strained.", "shortest_distance_across_A": "The shortest distance between an atom of the substrate and one of the film.", "contact_potential_eV": "The film's work function less the substrate's, on the bare faces that join."}, "search": ["the learned potential PET-MAD, with D3's dispersion, relaxed 32 placings of 2 pairs of endings, and has a work of separation of 3.05 J/m² for this one", "Cu₃Sn ends, before relaxing and in one cell of its face, in CuSn, Cu₂ at 0.9 Å, Cu₂ at 2.4 Å", "CoSn ends, before relaxing and in one cell of its face, in CoSn, Sn at 1.5 Å, Co₂ at 2.3 Å"], "other_endings": ["in the same DFT with CoSn ending in Sn, Co₂ at 0.8 Å, Sn at 1.5 Å, which ranks 0.28 J/m² behind: contact potential −0.20 eV and work of separation 2.57 J/m², with a bare work function of 4.43 eV for CoSn and Co–Sn nearest across (its joined cell's furthest atom, of Cu, moved 0.10 Å)"], "bonding": "shortest distance across 2.57 Å (Co–Sn, the film's atom first); contacts within 1.17 times their covalent radii and 0.7 Å of both atoms' shortest: Co–Sn 8.6 per nm² at 2.57 Å, Co–Cu 8.6 per nm² at 2.64–2.65 Å, Sn–Cu 17.1 per nm² at 2.74–2.81 Å, Sn–Sn 4.3 per nm² at 2.98 Å", "structure": {"cell_A": [[4.282, 0.0, 0.0], [0.0, 5.459, 0.0], [0.0, 0.0, 40.32]], "symbols": "Sn Cu Cu Cu Cu Cu Cu Sn Sn Cu Cu Cu Cu Cu Cu Sn Sn Cu Cu Cu Cu Cu Cu Sn Sn Co Co Sn Co Sn Sn Co Co Sn Co Sn Sn Co Co Sn Co Sn", "substrate_atoms": 24, "positions_from_the_learned_potential_A": [[2.14, 0.0, 7.22], [2.14, 2.73, 7.62], [4.28, 4.07, 8.14], [0.0, 1.39, 8.14], [2.14, 4.15, 9.66], [2.14, 1.31, 9.66], [4.28, 0.0, 10.28], [0.0, 2.73, 10.52], [2.14, 0.0, 12.02], [2.14, 2.73, 12.21], [0.0, 4.08, 12.9], [0.0, 1.38, 12.9], [2.14, 4.11, 14.39], [2.14, 1.35, 14.39], [0.0, 0.0, 15.08], [4.28, 2.73, 15.2], [2.14, 5.46, 16.78], [2.14, 2.73, 16.88], [4.28, 4.05, 17.54], [0.0, 1.4, 17.54], [2.14, 4.1, 19.09], [2.14, 1.35, 19.08], [4.28, 5.46, 19.65], [4.28, 2.73, 19.89], [4.28, 5.45, 33.1], [2.14, 4.16, 32.3], [2.14, 1.28, 32.3], [4.28, 2.72, 31.87], [2.14, 2.72, 30.26], [2.15, 5.45, 30.16], [4.28, 2.72, 28.76], [2.14, 1.36, 28.01], [2.14, 4.09, 28.01], [4.28, 5.45, 27.3], [2.14, 5.45, 25.8], [2.15, 2.72, 25.81], [4.28, 5.45, 24.29], [2.14, 4.07, 23.6], [2.14, 1.37, 23.6], [4.28, 2.73, 22.9], [2.14, 2.72, 21.34], [2.14, 5.46, 21.43]], "relaxed_positions_A": [[2.14, 0.0, 7.22], [2.14, 2.73, 7.62], [4.28, 4.07, 8.14], [0.0, 1.39, 8.14], [2.14, 4.15, 9.66], [2.14, 1.31, 9.66], [4.28, 0.0, 10.28], [0.0, 2.73, 10.52], [2.14, 0.0, 12.02], [2.14, 2.73, 12.21], [0.0, 4.08, 12.9], [0.0, 1.38, 12.9], [2.14, 4.11, 14.39], [2.14, 1.35, 14.39], [0.0, -0.0, 15.08], [4.28, 2.73, 15.22], [2.14, 5.46, 16.83], [2.14, 2.73, 16.88], [4.28, 4.05, 17.58], [0.0, 1.41, 17.58], [2.14, 4.08, 19.13], [2.14, 1.38, 19.13], [4.28, 5.46, 19.66], [4.28, 2.73, 19.98], [4.28, 5.45, 33.14], [2.14, 4.16, 32.34], [2.14, 1.29, 32.34], [4.28, 2.72, 31.91], [2.14, 2.73, 30.3], [2.15, 5.46, 30.2], [4.28, 2.73, 28.8], [2.14, 1.36, 28.05], [2.14, 4.09, 28.05], [4.28, 5.46, 27.34], [2.14, 5.45, 25.83], [2.14, 2.73, 25.86], [4.28, 5.46, 24.33], [2.14, 4.06, 23.66], [2.14, 1.39, 23.66], [4.28, 2.73, 22.96], [2.14, 2.73, 21.4], [2.14, 5.46, 21.49]], "largest_force_eV_per_A": 0.017}, "run_times": ["structure search with the learned potential PET-MAD and D3 (42 atoms): 89 s on 16 vCPUs (Intel Xeon).", "r²SCAN+rVV10 relaxation of a slab in our DFT code, 5 runs (18 to 42 atoms): 25 to 100 s each on 16 vCPUs (AMD EPYC).", "r²SCAN+rVV10 single point of a slab in our DFT code, 5 runs (18 to 42 atoms): 24 to 106 s each on 16 vCPUs (AMD EPYC)."]}